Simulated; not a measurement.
{"formula": "Cs3Ca2At2Cl5", "space_group": "I4/mmm", "property": "refractive index and optical absorption", "method": {"name": "r²SCAN+rVV10 by independent particles, moved to HSE06's gap, without excitons, local fields, phonons or spin–orbit coupling", "program": "dft", "known_error": "In our tests on 54 crystals with direct gaps over 1.2 eV, it missed the refractive index measured below the gap by 3% on average, while Abbe numbers were about a quarter too high, and absorption near the edge was often only half the measured."}, "notes": ["If p, d or f levels of At form a band edge, spin–orbit coupling mixes them, which can shrink the spread between polarisations.", "The onsets rest on HSE06's gap, which is too narrow in such halides, and leave out excitons, which lower a real edge and so take back part of that error. In our tests on five, that gap lay from 1.5 eV under the measured edge of absorption to 0.3 above it.", "The remaining notes are on the crystal's structure and ground state.", "Nearly all the compounds of At from which the hull is built are copies of like elements' compounds, so a missing competing phase is likelier than usual.", "Spin–orbit coupling, left out unless a result names it, is strong in At. In our r²SCAN tests it raised four astatides' formation energies by 0.2 eV per At atom, lowered KAtF₄'s by as much, and narrowed the astatides' gaps by up to 0.9 eV.", "The gap in r²SCAN+rVV10 is typically 20 to 30% too narrow, by our tests.", "With spin–orbit coupling a gap in r²SCAN+rVV10 is usually too narrow, so it needn't be nearer the real one than the gap without."], "caution": "Some of these results are doubtful; see the notes after them.", "values": {"refractive_index_at_long_wavelengths": 1.78, "electronic_permittivity": 3.16, "refractive_index_at_589_nm": 1.82, "refractive_index_at_589_nm_by_polarisation": {"across c": 1.81, "along c": 1.83}, "birefringence_at_long_wavelengths": 0.024, "birefringence_at_589_nm": 0.028, "abbe_number": 29, "onset_of_direct_absorption_at_1_per_μm_eV": 4.84, "onset_above_band_gap_eV": 0.03, "onset_of_direct_absorption_at_10_per_μm_eV": 5.4, "direct_absorption_at_589_nm_per_μm": 0, "efficiency_of_an_ideal_solar_cell_0.5_μm_thick_by_direct_absorption_percent": 0.0}, "structure": {"cell": {"a": 5.424, "c": 29.764}, "sites": [["Cs", "2a", 0, 0, 0], ["Cs", "4e", 0, 0, 0.1704], ["Ca", "4e", 0, 0, 0.4097], ["At", "4e", 0, 0, 0.3019], ["Cl", "2b", 0, 0, 0.5], ["Cl", "8g", 0, 0.5, 0.0875]], "relaxed_in": "r²SCAN+rVV10", "starting_structure": "a guess, made by putting other elements into another crystal's structure, with its cell estimated from like compounds, by learned potentials and a fit to DFT's volumes"}, "ground_state": {"method": "r²SCAN+rVV10", "program": "dft", "energy_above_hull_meV_per_atom": 0, "magnetic_order": "none"}, "notes_on_the_results": {"notes": ["Every transition is moved up by 0.40 eV, which makes the least direct gap 4.80 eV, as in HSE06. That is also its band gap.", "The transition across r²SCAN+rVV10's least direct gap, at Γ, is allowed: its Kane energy 2|p|²/m is 4.49 eV, as a mean over polarisations (6.7 across c and 0.00 along c). That is summed over the 2 transitions within about 0.03 eV of the lowest.", "Some polarisation reaches 1 per μm at 4.82 eV, and at 5.04 eV all of them do, a spread of 0.22 eV. By axis, it is first reached at 4.82 eV across c and 5.04 eV along c.", "Up to 12 eV, the mean ε₂, smoothed by 0.1 eV, has peaks of 3.0 at 6.1 eV, 4.5 at 7.5 eV, 4.5 at 8.0 eV and 3.1 at 9.6 eV.", "Spin–orbit coupling, which is left out, narrows the least direct gap by 0.87 eV, and may move the onsets by as much."]}, "run_times": {"this_property": ["HSE06 single point with band energies (12 atoms, 25 k-points, bands at 4 k-points): 25 s on 16 vCPUs (AMD EPYC).", "r²SCAN+rVV10 single point with independent-particle optics, 2 runs (12 atoms, 49 k-points): 60 s (1 k-point for the optics, 45 empty bands) and 9.8 min (85 empty bands, k·p interpolation between the k-points) on 4 vCPUs (Intel Xeon).", "Together these used 50 vCPU-minutes."]}}